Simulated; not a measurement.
{"formula": "SrCa2Sn4", "space_group": "C2/c", "property": "relaxed structure and formation energy", "method": {"name": "r²SCAN", "program": "dft", "known_error": "On alloys and other crystals with few anions or none in our tests, it missed measured formation enthalpies by 0.05 eV per atom and volumes by 1.5% on average. Its competing phases and elements may have used any of our builds. Put on one zero, their energies agreed within 0.13 meV per atom in nine of ten, but about one magnetic run in fifty ended in another state."}, "notes": ["A learned potential took the relaxation's first steps, and DFT finished it. No distortion of lower symmetry was looked for, except any that an order of spins or orbitals brings, so the crystal may be unstable against one.", "The values with spin–orbit coupling rest on a further run, with no atom moved. All the others leave it out.", "The hull is built from a list of measured and predicted phases of these elements, in the same method. Most of those were relaxed by a learned potential and then loosely by DFT, which in a few left the potential's cell as it was.", "The states at the Fermi level are averaged over about 0.1 eV.", "A label such as Sn1 counts that element's sites, in the structure's order.", "The formation energy is relative to fcc Sr (ferromagnetic in r²SCAN, unlike the real metal; the moments lower that metal by about 8 meV per Sr atom), fcc Ca and grey Sn.", "Our list of phases has no other structure of this formula, so none was compared.", "r²SCAN puts grey tin, the reference for Sn, about 0.1 eV per atom too far below white tin, the metal (against the real difference in Mehl et al., arXiv:2010.07168). So a metal's formation energy can be about 0.1 eV too high for each Sn atom, as our fit to measured intermetallics also finds, with a wide scatter. That changes its energy above the hull only where elemental Sn is a competing phase."], "structure": {"cell": {"a": 18.434, "b": 6.472, "c": 7.253, "beta": 98.45}, "sites": [["Sr", "4e", 0, 0.2462, 0.25], ["Ca", "8f", 0.1944, 0.4248, 0.1546], ["Sn", "8f", 0.0791, 0.2566, 0.8131], ["Sn", "8f", 0.159, 0.0867, 0.5116]], "relaxed_in": "r²SCAN", "before_relaxation": {"source": "a calculated one from the Alexandria database", "space_group": "C2/c", "cell": {"a": 18.629, "b": 6.489, "c": 7.211, "beta": 98.1}, "sites": [["Sr", "4e", 0, 0.2364, 0.25], ["Ca", "8f", 0.1952, 0.4224, 0.1549], ["Sn", "8f", 0.079, 0.2667, 0.8119], ["Sn", "8f", 0.1591, 0.0833, 0.5113]]}}, "values": {"formation_energy_eV_per_atom": -0.614, "energy_above_hull_meV_per_atom": 73, "cohesive_energy_eV_per_atom": 3.33, "band_gap_eV": 0.0, "states_at_fermi_level_per_eV_per_atom": 0.2, "unenhanced_sommerfeld_coefficient_mJ_per_K2_per_mol_of_atoms": 0.46, "density_g_per_cm3": 4.99, "volume_Å3_per_atom": 30.57, "magnetic_order": "none", "formation_energy_with_spin_orbit_eV_per_atom": -0.615, "band_gap_with_spin_orbit_eV": 0.0, "states_at_fermi_level_with_spin_orbit_per_eV_per_atom": 0.2, "dimensions_of_bonding": 3, "is_polar": false, "nearest_neighbours_Å": {"Sn–Sn": 2.92, "Ca–Sn": 3.21, "Sr–Sn": 3.41}, "neighbours": {"Sr": "12 Sn (8 at 3.41 to 3.68 and 4 at 4.13 to 4.21 Å) and 2 Ca at 3.92 Å", "Ca": "7 Sn at 3.21 to 3.52 Å, 5 Ca (2 at 3.75, 1 at 3.96 and 2 at 3.97 Å) and 1 Sr at 3.92 Å", "Sn1": "3 Sn (1 at 2.92, 1 at 2.93 and 1 at 3.02 Å), 2 Ca at 3.21 and 3.29 Å and 4 Sr (3 at 3.53 to 3.68 and 1 at 4.13 Å)", "Sn2": "2 Sn at 2.92 and 3.02 Å, 5 Ca at 3.29 to 3.52 Å and 1 Sr at 3.41 Å"}, "lowest_mixture_of_other_formulas": [{"formula": "CaSn", "space_group": "Cmcm", "share_of_atoms": 0.571, "formation_energy_eV_per_atom": -0.75, "structure_is_from": "the Materials Project"}, {"formula": "SrSn2", "space_group": "P6_3mc", "share_of_atoms": 0.429, "formation_energy_eV_per_atom": -0.604, "structure_is_by_analogy": true}], "energy_above_that_mixture_meV_per_atom": 73}, "notes_on_the_results": {"notes": ["No moments survive from a start with parallel spins.", "It has no gap, as the valence and conduction bands overlap, by at least 0.43 eV.", "With spin–orbit coupling it has no gap, as the valence and conduction bands overlap by at least 0.42 eV. Without it there is none, as they overlap by at least 0.43 eV. The two overlaps come from different k-points, so a change in them needn't all be the coupling's."]}, "run_times": {"relaxation_and_ground_state": ["The learned potential PET-MAD, first guess at the structure, which DFT may not use (14 atoms): 9 s on 4 vCPUs (AMD EPYC).", "r²SCAN single point (14 atoms, 30 k-points, spin-polarised): 21 s on 4 vCPUs (AMD EPYC).", "r²SCAN single point, 3 runs (14 atoms): from 13 s (100 k-points, light settings) to 21 s (240 k-points) on 16 vCPUs (Intel Xeon), summing to 52 s.", "r²SCAN relaxation (14 atoms, 100 k-points, 6 steps): 32 s on 16 vCPUs (Intel Xeon).", "r²SCAN single point with band energies, 3 runs (14 atoms, 120 k-points): from 9 s (bands at 15 k-points) to 17 s (bands at 139 k-points) on 16 vCPUs, summing to 40 s.", "r²SCAN single point with density of states (14 atoms, 48 k-points, 384-point k-mesh for the density of states): 20 s on 16 vCPUs (Intel Xeon).", "r²SCAN+SOC single point with density of states (14 atoms, 48 k-points, 384-point k-mesh for the density of states): 96 s on 16 vCPUs (Intel Xeon).", "r²SCAN+SOC single point with band energies (14 atoms, 48 k-points, bands at 12 k-points): 39 s on 16 vCPUs (Intel Xeon).", "Together these used 76 vCPU-minutes."]}}